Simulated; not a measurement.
{"formula": "YCu9Ag2", "space_group": "R-3m", "property": "electric field gradients and quadrupole couplings", "method": {"name": "r²SCAN", "program": "dft", "known_error": "In our tests on 74 crystals, 83 quadrupole couplings of various elements lay typically 10% from the measured ones, and within 25% four times in five, though small ones can be far off."}, "notes": ["The gradients are for atoms at rest. Vzz is the tensor's principal value of largest size. A coupling is the size of eQVzz/h, for the isotope's tabulated quadrupole moment Q (Stone, IAEA, INDC(NDS)-0833, 2021). A site's number counts its element's sites in the structure's order."], "caution": "Some of these results are doubtful; see the notes after them.", "structure": {"cell": {"a": 4.945, "c": 23.703}, "sites": [["Y", "3a", 0, 0, 0], ["Cu", "3b", 0, 0, 0.5], ["Cu", "6c", 0, 0, 0.3336], ["Cu", "18h", 0.1652, 0.8348, 0.2486], ["Ag", "6c", 0, 0, 0.145]], "relaxed_in": "r²SCAN", "starting_structure": "a calculated one from the Alexandria database"}, "values": {"sites": {"Y": {"Vzz_1e21_V_per_m2": 5.25, "asymmetry": 0.0}, "Cu1": {"Vzz_1e21_V_per_m2": -3.29, "asymmetry": 0.0, "Vzz_axis": "along c", "isotope": "63Cu", "quadrupole_coupling_size_MHz": 17.5, "highest_NQR_line_MHz": 8.75}, "Cu2": {"Vzz_1e21_V_per_m2": -4.96, "asymmetry": 0.0, "Vzz_axis": "along c", "isotope": "63Cu", "quadrupole_coupling_size_MHz": 26.4, "highest_NQR_line_MHz": 13.2}, "Cu3": {"Vzz_1e21_V_per_m2": -4.16, "asymmetry": 0.44, "Vzz_axis": "at 44° to its shortest bond (to Cu)", "isotope": "63Cu", "quadrupole_coupling_size_MHz": 22.1, "highest_NQR_line_MHz": 11.4}, "Ag": {"Vzz_1e21_V_per_m2": 0.75, "asymmetry": 0.0}}}, "ground_state": {"method": "r²SCAN", "program": "dft", "energy_above_hull_meV_per_atom": 30, "magnetic_order": "none"}, "notes_on_the_results": {"notes": ["By Löwdin's projections, Cu1's d orbitals hold 9.82 electrons, and dxy + dx²−y² − (dxz + dyz)/2 − dz² is +0.03, with z along the axis of Vzz; Cu2's d orbitals hold 9.75 electrons, and dxy + dx²−y² − (dxz + dyz)/2 − dz² is 0.00, with z along the axis of Vzz; Cu3's d orbitals hold 9.79 electrons, and dxy + dx²−y² − (dxz + dyz)/2 − dz² is +0.01, with z along the axis of Vzz. These counts move charge from anions to cations, so they compare only between sites with like neighbours, and to about 0.03 electron. A positive imbalance makes Vzz more positive, but uneven p orbitals, which aren't counted, often outweigh it.", "At Y and Ag, a coarser mesh of k-points may change the gradient by up to a quarter, or by 0.04 × 10²¹ V/m² where it is small."]}, "run_times": {"this_property": ["r²SCAN single point with electric field gradients (12 atoms, 1,323 k-points): 17 s on 16 vCPUs (AMD EPYC).", "r²SCAN single point with electric field gradients (12 atoms, 500 k-points): 28 s on 4 vCPUs (AMD EPYC).", "r²SCAN single point (12 atoms, 500 k-points): 33 s on 4 vCPUs (AMD EPYC).", "Together these used 8.6 vCPU-minutes."]}}